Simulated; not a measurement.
{"formula": "B6O", "space_group": "R-3m", "property": "orbital make-up of the electronic states", "method": {"name": "r²SCAN, with Löwdin's projections of the states", "program": "our DFT code", "known_error": "In our tests on 61 crystals, our DFT code and VASP agreed within 0.05 eV on a centre and 1 point on a share nine times in ten, but another choice of orbitals often changes a share by 10 to 60% of itself, and typically moves a centre by 0.1 eV, or by 0.3 for an early metal's d and 0.7 for a metal's p."}, "notes": ["Our DFT code projects the states on free atoms' orbitals, made orthogonal by Löwdin's method, and our own script averages over energy, so counts and shares are approximate.", "A shell's centre is the mean energy of the middle 80% of its filled states, over all its element's atoms, and its marks are the means around their 10% and 90% points. Its count includes its share of the bonds, so a formally empty shell has one too.", "Energies are from the valence-band top, and states are counted down to −12 eV. A shell may have gaps between its marks, so its centre is a mean and needn't be a level. Weight in a distant band can pull a mark far out, and the centre too.", "The shares of the highest filled and the lowest empty state are means over any states that are degenerate with them. Those within 0.3 eV can differ, since a flatter band nearby can outweigh that state.", "The remaining notes are on the crystal's structure and ground state.", "The gap in r²SCAN is typically 20 to 30% too narrow, by our tests."], "caution": "Some of these results are doubtful; see the notes after them.", "values": {"filled_shells": {"B 2p": {"electrons_per_atom": 2.1, "centre_eV": -4.58, "lower_mark_eV": -9.9, "upper_mark_eV": -1.2}, "O 2p": {"electrons_per_atom": 4.6, "centre_eV": -7.15, "lower_mark_eV": -10.2, "upper_mark_eV": -2.7}}, "shares_within_0.3_eV_of_the_valence_band_top_percent": {"B 2p": 78, "O 2p": 19, "the rest": 2}, "shares_within_0.3_eV_of_the_conduction_band_bottom_percent": {"B 2p": 41, "O 2p": 1, "the rest": 58}, "shares_of_the_highest_filled_state_percent": {"B 2p": 81, "O 2p": 17, "the rest": 2}, "shares_of_the_lowest_empty_state_percent": {"B 2p": 39, "O 2p": 1, "the rest": 60}}, "structure": {"cell": {"a": 5.372, "c": 12.28}, "sites": [["B", "18h", 0.1104, 0.8896, 0.3875], ["B", "18h", 0.1581, 0.8419, 0.1404], ["O", "6c", 0, 0, 0.122]], "relaxed_in": "r²SCAN", "starting_structure": "a measured one from the Crystallography Open Database"}, "ground_state": {"method": "r²SCAN", "program": "our DFT code", "energy_above_hull_meV_per_atom": 0, "magnetic_order": "none"}, "notes_on_the_results": {"notes": ["What a shell has below the lowest energy that is counted, as in the 2s bands of N, O and F, is left out, so its count can be short. That limit may run through a band here, so the marks and centres of O 2p may depend on it.", "The rest of the states lies in shells that aren't named, such as most elements' outer s, or in no orbital, as between the atoms. At the conduction-band bottom it is so large that the named shells are a poor description."]}, "run_times": {"this_property": ["Our DFT code, r²SCAN single point with density of states (14 atoms, 6×6×6 k-mesh, 13×13×13 k-mesh for the density of states): 4 s on 16 vCPUs (AMD EPYC)."]}}